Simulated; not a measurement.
{"formula": "C8H16Cl2O4Pu", "space_group": "P-1", "property": "refractive index and optical absorption", "method": {"name": "r²SCAN+rVV10 by independent particles, moved to HSE06's gap, without excitons, local fields, phonons or spin–orbit coupling", "program": "dft", "known_error": "We have no test on magnets, and in our tests on 54 other crystals with direct gaps over 1.2 eV, it missed the refractive index measured below the gap by 3% on average."}, "notes": ["In a magnet one shift for all transitions is crude, and those within an ion's own shell, which colour many such crystals, are missing. With Pu, spin–orbit coupling could lower the edge by anything from almost nothing to about 1.2 eV, and no value from this spectrum is corrected for that. If p, d or f levels of Pu form a band edge, spin–orbit coupling mixes them, which can brighten a weak or forbidden transition, though not one that parity forbids, and can shrink the spread between polarisations. r²SCAN+rVV10 misplaces the f levels of Pu, so the transitions from or to them are unreliable.", "Spin–orbit coupling, which is left out, splits a partly filled f shell, and may change the gap and this spectrum markedly.", "The onsets share the error of HSE06's gap. We have no test on such magnets, and in our tests on four magnetic dioxides of actinides HSE06 missed the measured gap by 0.3 eV on average.", "Coordinates of k are in the reciprocal axes of the conventional cell.", "The remaining notes are on the crystal's structure and ground state.", "A partly filled 5f shell has several states in r²SCAN, and a calculation can end in one that is up to 0.1 eV per atom above the lowest, with another gap and another ranking of the magnetic orders.", "r²SCAN puts the filled 5f levels of plutonium too high and the empty ones too low, so the real gap may be much wider than r²SCAN's.", "r²SCAN+rVV10 can choose the wrong magnetic order, or give one to a crystal that really has none."], "caution": "The crystal's structure or ground state is in some doubt; see the notes after the results.", "structure": {"cell": {"a": 6.943, "b": 9.521, "c": 10.142, "alpha": 77.58, "beta": 79.01, "gamma": 80.23}, "sites": [["Pu", "2i", 0.1128, 0.3634, 0.1929], ["H", "2i", 0.0484, 0.1511, 0.6621], ["H", "2i", 0.0442, 0.1782, 0.8307], ["H", "2i", 0.098, 0.0446, 0.0684], ["H", "2i", 0.0693, 0.6109, 0.4185], ["H", "2i", 0.2159, 0.9878, 0.2165], ["H", "2i", 0.259, 0.4765, 0.4802], ["H", "2i", 0.2514, 0.8902, 0.6022], ["H", "2i", 0.2736, 0.7953, 0.3948], ["H", "2i", 0.3127, 0.9721, 0.8643], ["H", "2i", 0.3244, 0.7724, 0.7526], ["H", "2i", 0.3439, 0.3105, 0.7345], ["H", "2i", 0.3864, 0.0577, 0.6923], ["H", "2i", 0.4297, 0.5487, 0.7253], ["H", "2i", 0.4403, 0.6637, 0.4798], ["H", "2i", 0.4586, 0.7753, 0.1768], ["H", "2i", 0.4919, 0.4581, 0.8882], ["C", "2i", 0.0735, 0.0154, 0.1802], ["C", "2i", 0.0671, 0.0969, 0.7661], ["C", "2i", 0.2273, 0.5725, 0.4022], ["C", "2i", 0.2348, 0.8726, 0.7136], ["C", "2i", 0.27, 1.0039, 0.7625], ["C", "2i", 0.3603, 0.6886, 0.3931], ["C", "2i", 0.4805, 0.5434, 0.2207], ["C", "2i", 0.4968, 0.3147, 0.7433], ["O", "2i", 0.0271, 0.8562, 0.7675], ["O", "2i", 0.0943, 0.5675, 0.7025], ["O", "2i", 0.2746, 0.5282, 0.2706], ["O", "2i", 0.3194, 0.2927, 0.0891], ["Cl", "2i", 0.1199, 0.6297, 0.0072], ["Cl", "2i", 0.2634, 0.2037, 0.4089]], "relaxed_in": "r²SCAN+rVV10", "starting_structure": "a measured one from the Crystallography Open Database"}, "values": {"refractive_index_at_long_wavelengths": 1.69, "electronic_permittivity": 2.87, "refractive_index_at_589_nm": 1.75, "refractive_index_at_589_nm_by_polarisation": {"at 29° from b": 1.72, "at 48° from a": 1.74, "at 36° from c": 1.79}, "birefringence_at_long_wavelengths": 0.058, "birefringence_at_589_nm": 0.074, "abbe_number": null, "onset_of_direct_absorption_at_1_per_μm_eV": 2.75, "onset_above_band_gap_eV": 0.03, "onset_of_direct_absorption_at_10_per_μm_eV": 3.38, "direct_absorption_at_589_nm_per_μm": 0, "efficiency_of_an_ideal_solar_cell_0.5_μm_thick_by_direct_absorption_percent": 7.6}, "ground_state": {"method": "r²SCAN+rVV10", "program": "dft", "energy_above_hull_meV_per_atom": 180, "magnetic_order": "ferromagnetic", "kind_of_order_is_decided_in_this_method": false}, "notes_on_the_results": {"notes": ["Every transition is moved up by 1.24 eV, which makes the least direct gap 2.74 eV, as in HSE06. That is also its band gap, to within 0.02 eV.", "The transition across r²SCAN+rVV10's least direct gap, at the zone-boundary point k = (0, 0.5, 0), is weak: its Kane energy 2|p|²/m is 0.01 eV, as a mean over polarisations. That is summed over the 2 transitions within about 0.03 eV of the lowest. No transition at that point up to 3.0 eV higher has a mean Kane energy of 1 eV.", "Some polarisation reaches 1 per μm at 2.74 eV, and at 3.93 eV all of them do, a spread of 1.20 eV. The first polarisation lies at 26° from c and the last at 35° from a, 81° apart.", "Up to 10 eV, the mean ε₂, smoothed by 0.1 eV, has 5 peaks, of which the lowest in energy and the most prominent are 0.78 at 3.3 eV, 0.57 at 4.8 eV, 1.7 at 7.5 eV and 1.9 at 8.5 eV.", "The mean index rises by 0.0739 from 656 to 486 nm, for an Abbe number of 10.1, which doesn't count, since the crystal absorbs at or near those wavelengths.", "Sunlight (AM1.5G) offers 3.8 mA/cm² above the band gap of 2.73 eV, of which a film 500 nm thick on a mirror, with no reflection at its front, absorbs 3.4. With only the radiative loss of a perfect absorber with that gap, a film's efficiency would be 7.6%.", "The remaining notes are on the crystal's structure and ground state.", "Its volume ends 5% smaller than in the measured structure from which it began. The calculation leaves out thermal and zero-point expansion.", "The ground state's moments on plutonium are the spins alone, without the orbital moments that spin–orbit coupling brings. The real moments on plutonium, and their order, may be quite different, or they may vanish.", "The magnetic order is undecided, since the lowest states are too close to rank with confidence."]}, "run_times": {"this_property": ["HSE06 single point with band energies, 2 runs (62 atoms, 12 k-points, bands at 6 k-points, spin-polarised): 22 to 31 min each on 32 vCPUs (Intel Xeon).", "PBEsol+U single point, 3 runs (62 atoms, 6 k-points, spin-polarised): 10 to 71 s each on 16 vCPUs, summing to 93 s.", "PBEsol+U search for the lowest filling of the orbitals (62 atoms, 6 k-points, spin-polarised, light settings): 65 s on 16 vCPUs (AMD EPYC).", "r²SCAN+rVV10 single point with independent-particle optics, 2 runs (62 atoms, 64 k-points, spin-polarised): 6.6 min (1 k-point for the optics, 99 empty bands) and 15 min (176 empty bands, k·p interpolation between the k-points) on 16 vCPUs.", "Together these used 34 vCPU-hours."]}}